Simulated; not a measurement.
{"formula": "HfTe", "space_group": "P-6m2", "property": "orbital make-up of the electronic states", "method": {"name": "r²SCAN, with Löwdin's projections of the states", "program": "our DFT code", "known_error": "In our tests on 61 crystals, our DFT code and VASP agreed within 0.05 eV on a centre and 1 point on a share nine times in ten, but another choice of orbitals often changes a share by 10 to 60% of itself, and typically moves a centre by 0.1 eV, or by 0.3 for an early metal's d and 0.7 for a metal's p."}, "notes": ["Our DFT code projects the states on free atoms' orbitals, made orthogonal by Löwdin's method, and our own script averages over energy, so counts and shares are approximate.", "A shell's centre is the mean energy of the middle 80% of its filled states, over all its element's atoms, and its marks are the means around their 10% and 90% points. Its count includes its share of the bonds, so a formally empty shell has one too.", "Energies are from the Fermi level, and states are counted down to −17 eV. A shell may have gaps between its marks, so its centre is a mean and needn't be a level. Weight in a distant band can pull a mark far out, and the centre too.", "Densities of states are of both spins, and are converged to about 5%, except beside narrow peaks and in dips. Those at the Fermi level are averaged over about 0.1 eV, so beside a steep edge they take in its tail.", "The rest of the states lies in shells that aren't named, such as most elements' outer s, or in no orbital, as between the atoms. Most metals' empty p shells aren't projected on, so their neighbours' counts and shares take in part of that weight.", "These states are calculated without spin–orbit coupling, which would split Hf 5d and Te 5p."], "caution": "The crystal's structure or ground state is in some doubt; see the notes after the results.", "values": {"filled_shells": {"Hf 5d": {"electrons_per_atom": 3.3, "centre_eV": -3.01, "lower_mark_eV": null, "upper_mark_eV": -0.8}, "Te 5s": {"electrons_per_atom": 1.6, "centre_eV": -13.18, "lower_mark_eV": -14.0, "upper_mark_eV": -11.3}, "Te 5p": {"electrons_per_atom": 4.2, "centre_eV": -4.93, "lower_mark_eV": -6.9, "upper_mark_eV": -3.1}}, "states_at_the_fermi_level_per_eV_per_atom": 0.092, "mean_states_per_eV_per_atom_in_ranges_from_the_fermi_level": {"−1.5 to 0 eV": 0.54, "−0.3 to 0 eV": 0.091, "0 to 0.3 eV": null, "0 to 1.5 eV": 0.65}, "shares_at_the_fermi_level_percent": {"Hf 5d": 96, "Te 5p": 1, "the rest": 3}, "states_at_the_fermi_level_per_eV_per_atom_of_its_element": {"Hf 5d": 0.18, "Te 5s": 0.0, "Te 5p": 0.002}}, "structure": {"cell": {"a": 3.75, "c": 3.851}, "sites": [["Hf", "1a", 0, 0, 0], ["Te", "1d", "1/3", "2/3", 0.5]], "relaxed_in": "r²SCAN", "starting_structure": "a calculated one from the Alexandria database"}, "ground_state": {"method": "r²SCAN", "program": "our DFT code", "energy_above_hull_meV_per_atom": 42, "magnetic_order": "none"}, "notes_on_the_results": {"notes": ["Part of Hf 5d lies far down, among the s bands, which pull its lower mark down to −8.6 eV, so that isn't given as a value.", "No value is given for the mean density of states from 0 to 0.3 eV, since the k-mesh may be too coarse for it.", "Within 1.5 eV of the Fermi level the density of states, per eV and atom and averaged over about 0.1 eV, is highest (1.20) at −1.35 eV. It stays above half of that from −1.58 to −0.88 eV, which reaches beyond those 1.5 eV.", "The remaining notes are on the crystal's structure and ground state.", "Another structure of this formula, one from Alexandria in space group P4/nmm, lies 14 meV per atom below the crystal."]}, "run_times": {"this_property": ["Our DFT code, r²SCAN single point with density of states (2 atoms, 1,089 k-points, 6,800-point k-mesh for the density of states): 15 s on 4 vCPUs (AMD EPYC)."]}}